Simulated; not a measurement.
{"formula": "BaSb2B4O12", "space_group": "C2/c", "property": "band gap", "method": {"name": "HSE06, without phonons or spin–orbit coupling, but for the values that name the coupling", "program": "dft"}, "notes": ["The change that spin–orbit coupling makes to the gap is from HSE06 made self-consistent with it.", "Coordinates of k are in the reciprocal axes of the conventional cell."], "structure": {"cell": {"a": 6.982, "b": 11.857, "c": 11.108, "beta": 102.64}, "sites": [["Ba", "4e", 0, 0.5339, 0.25], ["Sb", "4c", 0.25, 0.25, 0], ["Sb", "4e", 0, 0.1924, 0.25], ["B", "8f", 0.1175, 0.0273, 0.8915], ["B", "8f", 0.1482, 0.1719, 0.6203], ["O", "8f", 0.0279, 0.2617, 0.5872], ["O", "8f", 0.0768, 0.0621, 0.6232], ["O", "8f", 0.1531, 0.3186, 0.3423], ["O", "8f", 0.1627, 0.0768, 0.3543], ["O", "8f", 0.1939, 0.1824, 0.1486], ["O", "8f", 0.2255, 0.4049, 0.0624]], "relaxed_in": "r²SCAN", "starting_structure": "a measured one from the Crystallography Open Database"}, "values": {"band_gap_eV": 5.48, "gap_type": "indirect", "valence_top_at": "zone-boundary point k = (0, 1, 0)", "conduction_bottom_at": "Γ", "least_direct_gap_eV": 5.69, "least_direct_gap_at": "Γ", "band_gap_with_spin_orbit_eV": 5.49, "least_direct_gap_with_spin_orbit_eV": 5.69}, "ground_state": {"method": "r²SCAN", "program": "dft", "energy_above_hull_meV_per_atom": 0, "band_gap_eV": 4.34, "band_gap_with_spin_orbit_eV": 4.34, "magnetic_order": "none"}, "notes_on_the_results": {"on_the_method": {"known_error": "In our tests on crystals other than halides to which it gave 4 to 6 eV, HSE06 missed 14 measured band gaps by 0.4 eV on average, nearly always too narrow, and 28 edges of absorption by as much, either way."}}, "run_times": {"this_property": ["HSE06 single point, 2 runs (38 atoms, 12 k-points): 20 s each on 16 vCPUs (AMD EPYC).", "HSE06+SOC single point (38 atoms, 12 k-points): 98 s on 32 vCPUs (AMD EPYC).", "Together these used 63 vCPU-minutes."]}}